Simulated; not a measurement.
{"formula": "ScCu9Ga2", "space_group": "R-3m", "property": "electric field gradients and quadrupole couplings", "method": {"name": "r²SCAN", "program": "dft", "known_error": "In our tests on 74 crystals, 83 quadrupole couplings of various elements lay typically 10% from the measured ones, and within 25% four times in five, though small ones can be far off."}, "notes": ["The gradients are for atoms at rest. Vzz is the tensor's principal value of largest size. A coupling is the size of eQVzz/h, for the isotope's tabulated quadrupole moment Q (Stone, IAEA, INDC(NDS)-0833, 2021). A site's number counts its element's sites in the structure's order."], "caution": "Some of these results are doubtful; see the notes after them.", "values": {"sites": {"Sc": {"Vzz_1e21_V_per_m2": 3.0, "asymmetry": 0.0, "isotope": "45Sc", "quadrupole_coupling_size_MHz": 15.9, "highest_NQR_line_MHz": 3.42}, "Cu1": {"Vzz_1e21_V_per_m2": -5.56, "asymmetry": 0.0, "Vzz_axis": "along c", "isotope": "63Cu", "quadrupole_coupling_size_MHz": 29.6, "highest_NQR_line_MHz": 14.8}, "Cu2": {"Vzz_1e21_V_per_m2": -4.71, "asymmetry": 0.0, "Vzz_axis": "along c", "isotope": "63Cu", "quadrupole_coupling_size_MHz": 25.1, "highest_NQR_line_MHz": 12.5}, "Cu3": {"Vzz_1e21_V_per_m2": -4.92, "asymmetry": 0.24, "Vzz_axis": "at 41° to its shortest bond (to Cu)", "isotope": "63Cu", "quadrupole_coupling_size_MHz": 26.2, "highest_NQR_line_MHz": 13.2}, "Ga": {"Vzz_1e21_V_per_m2": -1.08, "asymmetry": 0.0, "isotope": "69Ga", "quadrupole_coupling_size_MHz": 4.48, "highest_NQR_line_MHz": 2.24}}}, "structure": {"cell": {"a": 4.859, "c": 23.4}, "sites": [["Sc", "3a", 0, 0, 0], ["Cu", "3b", 0, 0, 0.5], ["Cu", "6c", 0, 0, 0.334], ["Cu", "18h", 0.1641, 0.8359, 0.2475], ["Ga", "6c", 0, 0, 0.1409]], "relaxed_in": "r²SCAN", "starting_structure": "a calculated one from the Alexandria database"}, "ground_state": {"method": "r²SCAN", "program": "dft", "energy_above_hull_meV_per_atom": 108, "magnetic_order": "none"}, "notes_on_the_results": {"notes": ["By Löwdin's projections, Cu1's d orbitals hold 9.77 electrons, and dxy + dx²−y² − (dxz + dyz)/2 − dz² is −0.01, with z along the axis of Vzz; Cu2's d orbitals hold 9.75 electrons, and dxy + dx²−y² − (dxz + dyz)/2 − dz² is 0.00, with z along the axis of Vzz; Cu3's d orbitals hold 9.76 electrons, and dxy + dx²−y² − (dxz + dyz)/2 − dz² is 0.00, with z along the axis of Vzz. These counts move charge from anions to cations, so they compare only between sites with like neighbours, and to about 0.03 electron. A positive imbalance makes Vzz more positive, but uneven p orbitals, which aren't counted, often outweigh it.", "At Sc and Ga, a coarser mesh of k-points may change the gradient by up to a quarter, or by 0.04 × 10²¹ V/m² where it is small."]}, "run_times": {"this_property": ["r²SCAN single point with electric field gradients (12 atoms, 1,323 k-points): 23 s on 16 vCPUs (Intel Xeon).", "r²SCAN single point with electric field gradients (12 atoms, 500 k-points): 44 s on 4 vCPUs (Intel Xeon).", "r²SCAN single point (12 atoms, 500 k-points): 53 s on 4 vCPUs (Intel Xeon).", "Together these used 13 vCPU-minutes."]}}